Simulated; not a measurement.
{"step": "Rh(CH2CHCH2)(CO)2* → Rh(CH2CCH2)(CO)2* + H*", "covered_by": "CH3*, 12 in the cell, or 7.6 a nm²", "face": "MnP-type RhSi(011)", "about": "Part of a network of reactions for the thermal atomic layer deposition of RhSi on itself. The slab was cut from the crystal at rev-vdW-DF2's lattice (a = 5.570, b = 3.107, c = 6.393 Å), and is 7.0 Å thick, with its lowest 50% of atoms held and Si outermost. In rev-vdW-DF2 it had the lowest surface energy of 38 endings of 9 low-index faces that aren't polar, each in its smallest cell, at chemical potentials midway between those of the film's equilibria with its two neighbouring solids. In rev-vdW-DF2's tests of this slab with Cl, CO and an adatom, a finer k-mesh than the energies' moved an energy of adsorption by up to 0.02 eV (1.2%), and more held layers by 0.05 eV (3.8%), where the percentages are of those energies' mean size. The film is taken to be this form of the crystal, though it may grow in another, or be amorphous.", "method": "Plane-wave PAW DFT in our DFT code. rev-vdW-DF2 made the structures and vibrations, from starts that learned potentials proposed, and r²SCAN+rVV10, optB88-vdW and RPBE are single points on those structures. optB88-vdW is close kin to rev-vdW-DF2, so their agreement shows little. RPBE has no dispersion, so it binds large fragments too weakly, to the slab and to each other. A star marks what is adsorbed. Energies are electronic, with no zero-point energy unless they say so. PET-MAD ran with D3 dispersion. The slab is Rh48Si48, with its lowest 48 atoms held, in a cell of 1.58 nm² by 25 Å, with a dipole correction. Its k-mesh is 2×2 shifted for structures and 2×2 shifted for energies, which are extrapolated from a Gaussian smearing of 0.2 eV. Each energy had a search for lower electronic states. rev-vdW-DF2's also tested for a magnet, and the other methods have spin only where it found one. In a bond or a structure the slab's atoms are marked (s) and the layer's (l), and z is from the slab's highest atom under the layer alone. Atoms count as bonded within 1.22 times the sum of their covalent radii plus 0.1 Å, and hollows of different stacking aren't told apart. Wavenumbers are with the slab held still, so by the reduced mass the stretch of a bond to one of its atoms is too low, by up to about half where that atom is much the lighter. The layer is held still too, so the stretch of a heavy atom's bond to one of its light atoms can be several times too low. The layer's copies are spectators, and whatever the equation names is added to them. Every structure has that same count, which stay whole on the slab but are arranged anew, and its energy is taken against the layer alone, as its own search arranged it, which needn't be the lowest way. What is added can squeeze the spectators into the rest of a small cell, which can cost more than on a wide face at this coverage. Only a metal atom that is added, bare or in a complex, may bond to spectators, and not if one of its ligands is their like. Any other bond to one counts as another species, and so as another step. Whether such a layer would form, or last at a process's temperature, isn't tested here. Each reactant and product is at its lowest found, in a cell of its own with the whole layer. But Rh(CH2CHCH2)(CO)2* was sought by landing the free molecule, so a lower form may lie behind a barrier. A path may pass through such a form, and the values still count from the given one.", "the_layer_alone_in_rev-vdW-DF2": {"copies_by_their_bonds": {"C to 1 Si": 8, "C to 1 Rh": 4}}, "search": "The learned potential PET-MAD began 18 scans and 40 guesses with the bonds half made, tried tops in 112 further arrangements of the spectators, and refined the lowest. Another search began from a low pose of Rh(CH2CHCH2)(CO)2* that DFT had relaxed, and DFT also tried pulling that apart. DFT tried only the lowest few paths, and a lower one may exist. Moves between sites, of the spectators too, are taken to be faster than the step.", "known_errors": ["Against 15 barriers of small molecules on Ru, Rh, Ir and NiAl, derived from measurements (three are those of functionals that match molecular beams, one of them RPBE), the mean absolute error was 0.41 eV (46% of the mean size) in rev-vdW-DF2, 0.50 (55%) in r²SCAN+rVV10, 0.35 (39%) in optB88-vdW and 0.16 (18%) in RPBE. On average rev-vdW-DF2 put the 7 from the gas 0.56 eV (77%) too low, the 5 splittings on the surface 0.29 eV (31%) too low and the 3 recombinations 0.28 eV (22%) too high. In rev-vdW-DF2, 29 differences between them of over 0.2 eV (0.87 on average) were 58% off, and 86% had the right sign. So rev-vdW-DF2 missed our pass mark (0.2 eV and 25%, with differences under 50% off and 85% right in sign). RPBE met it. Trends between faces are barely tested. No measured case had a halogen, a precursor or a large ligand, or was on Mo or a silicide.", "In all 26 whole reactions that were checked against tabulated enthalpies (of metal halides, carbonyls and RuO₄), all four methods put the way from the gaseous precursor to the film too far uphill, by a mean 1.6 to 1.9 eV a molecule (47% to 57% of the mean size). Their spread doesn't show this error, and how it's shared among the steps is unknown.", "That check is of clean faces. Among spectators only two values were checked, water's binding among O on Ru and CO's barrier to burning among O on Rh (with 0.44 of a layer, against the measured 0.5), and the mean absolute error was 0.18 eV (20% of the mean size) in rev-vdW-DF2, 0.33 (37%) in r²SCAN+rVV10, 0.18 (21%) in optB88-vdW and 0.27 (30%) in RPBE. These are too few for a pass.", "A lower arrangement may exist. A fragment that is no step's reactant has seldom had such a start.", "Of 161 random states and tops on covered faces, a search twice as long from another seed found one lower by over 0.1 eV for 29 (18%), by 1.12 eV at most, and only a higher one for 25. It found one for 1 of the 2 that had none.", "In 14 random cases with no spin in the narrower cells, VASP's r²SCAN+rVV10 gave the saddles' heights over their two ends within 0.008 eV of this program's on average (1.0% of their mean size), and 0.04 eV at worst."], "outcome": "The top is a saddle that was converged on DFT's forces, with a negative curvature along its mode. DFT relaxations from its two sides gave the structures before and after it. Those could stop at 0.05 eV/Å, so either may be a shelf and no true minimum.", "top_above_the_reactants_eV": {"covered": {"rev-vdW-DF2": 2.16, "r²SCAN+rVV10": 2.34, "optB88-vdW": 2.09, "RPBE": 1.71, "range": "0.63 eV, 30% of their mean size (0.25 eV without RPBE)"}, "clean": {"rev-vdW-DF2": 1.81, "r²SCAN+rVV10": 1.97, "optB88-vdW": 1.81, "RPBE": 1.72}}, "top_above_the_free_molecule_eV": {"covered": {"rev-vdW-DF2": 1.26, "r²SCAN+rVV10": 1.12, "optB88-vdW": 1.42, "RPBE": 4.18, "range": "3.06 eV, 153% of their mean size (0.30 eV without RPBE)", "signs": "agree"}, "clean": {"rev-vdW-DF2": -1.02, "r²SCAN+rVV10": -1.18, "optB88-vdW": -0.92, "RPBE": 0.68}}, "rise_of_the_top_from_the_clean_face_eV": {"rev-vdW-DF2": 2.27, "r²SCAN+rVV10": 2.31, "optB88-vdW": 2.34, "RPBE": 3.5, "range": "1.23 eV, 47% of their mean size (0.07 eV without RPBE)", "signs": "agree"}, "entrance": {"about": "A rough estimate of what it costs to get through the layer. PET-MAD pressed the molecule through the layer onto the slab and lifted it off in several ways, and DFT relaxed only the highest point of the lowest one or two, with the height of its centre held and springs that keep its bonds from stretching far, which can raise it. A point whose layer then moved by over 0.8 Å is passed over, so the easiest way in may be lower. It lay 2.0 Å from the slab. That is no saddle, it includes any rearranging of the layer, and the factor has no entropy. In rev-vdW-DF2 it takes 0.8 eV/Å to hold it there, so it's on a steep slope, and the top lies elsewhere. The layer moved by up to 0.7 Å in that relaxation, so a point further in may lie higher.", "above_the_free_molecule_eV": {"rev-vdW-DF2": 0.53, "r²SCAN+rVV10": 0.38, "optB88-vdW": 0.38, "RPBE": 2.71, "range": "2.33 eV, 233% of their mean size (0.15 eV without RPBE)", "signs": "agree"}, "°C": [200, 300, 400], "log10_Boltzmann_factor": {"rev-vdW-DF2": [-5.6, -4.7, -4.0], "r²SCAN+rVV10": [-4.1, -3.4, -2.9], "optB88-vdW": [-4.0, -3.3, -2.8], "RPBE": [-28.9, -23.9, -20.3], "range": [24.9, 20.6, 17.5], "range_without_RPBE": [1.6, 1.4, 1.2]}}, "rates": {"about": "By transition-state theory, at kT/h over the highest in free energy of the top and the two sides, with no tunnelling, diffusion or count of equivalent paths. Where two fragments meet, a constant is per site, and is to be multiplied by both coverages. The adsorbate's atoms vibrate harmonically on a rigid slab, with imaginary modes and those under 50 cm⁻¹ raised to that, which understates the entropy of what is loosely bound. They leave out the layer's own vibrations and the entropy of its arrangements. The products apart have no energy here, so no rise to them is counted.", "°C": [200, 300, 400], "forward": {"rev-vdW-DF2_zero_point_change_to_the_top_eV": -0.22, "rev-vdW-DF2_prefactor_over_the_top_at_300_°C_per_s": "1.6e+14", "log10_rate_constant_per_s": {"rev-vdW-DF2": [-6.6, -2.9, -0.2], "r²SCAN+rVV10": [-8.6, -4.5, -1.6], "optB88-vdW": [-5.8, -2.2, 0.3], "RPBE": [-1.9, 1.0, 3.1], "range": [6.7, 5.5, 4.7], "range_without_RPBE": [2.8, 2.3, 1.9]}}, "from_the_gas": {"about": "Of an ideal gas that is trapped at every collision, and then either leaves or takes this step, on 15 sites a nm². It assumes a free way to where the path begins, which may be a ready hole in the layer, so the real chance may be orders of magnitude lower, as by the entrance's factor.", "collisions_per_site_and_s_at_10_Pa": [5700.0, 5200.0, 4800.0], "log10_chance_per_collision_if_the_way_in_is_free": {"rev-vdW-DF2": [-19.0, -16.8, -15.2], "r²SCAN+rVV10": [-17.6, -15.6, -14.2], "optB88-vdW": [-20.8, -18.2, -16.4], "RPBE": [-50.2, -42.5, -37.1], "range": [32.6, 26.9, 22.9], "range_without_RPBE": [3.2, 2.6, 2.2]}}}, "in_rev-vdW-DF2": {"apart": {"Rh(CH2CHCH2)(CO)2*": "Rh to 4 Rh and 2 Si; C to 1 Si; C to 1 Rh (×2)"}, "along_the_path": {"before": {"eV_against_the_top_on_the_structures_mesh": -0.81, "parting_C5–H6_Å": 1.1, "bonded": "Rh to 2 Rh and 1 Si; C to 1 Si; C to 1 Rh"}, "top": {"eV_against_the_top_on_the_structures_mesh": 0.0, "parting_C5–H6_Å": 1.43, "bonded": "Rh to 2 Rh and 1 Si; C to 1 Si; C to 1 Rh"}, "after": {"eV_against_the_top_on_the_structures_mesh": -0.53, "parting_C5–H6_Å": 2.44, "bonded": "Rh to 2 Rh and 1 Si; C to 1 Si; H to 1 Rh; C to 1 Rh"}}, "at_the_top": {"bonds_to_the_slab_Å": {"Rh1–Si(s)": [2.36], "Rh1–Rh(s)": [2.79, 2.8], "C2–Si(s)": [1.93], "C10–Rh(s)": [1.99]}, "own_bonds_Å": {"Rh1–C5": 2.17, "C2–C5": 1.49, "Rh1–H6": 1.81, "C5–C7": 1.35, "Rh1–C10": 2.08, "C10–O11": 1.18, "Rh1–C12": 1.89, "C12–O13": 1.16}, "bader_charge_e": -1.08, "bader_charges_e": {"Rh1": 0.15, "C2": -0.61, "C5": -0.19, "C7": -0.04, "C10": 0.81, "O11": -1.12, "C12": 0.95, "O13": -1.11}, "work_function_eV": {"the_layer_alone": 4.35, "with_it": 4.52}, "wavenumbers_cm-1": "834i 54 69 94 117 139 156 168 193 235 272 310 357 369 394 407 448 462 471 508 584 666 705 861 888 928 1055 1097 1138 1296 1368 1396 1557 1799 1981 2941 2978 3014 3120", "to_the_nearest_spectators_Å": ["H3–H(l) 1.82", "H4–H(l) 2.05", "O11–H(l) 2.20"], "structure_Å": "Rh1 0.00 0.00 1.44; C2 -2.15 -2.29 1.85; H3 -2.84 -1.56 2.31; H4 -2.39 -3.27 2.29; C5 -0.73 -1.92 2.14; H6 -0.13 -1.71 0.87; C7 0.00 -2.56 3.08; H8 -0.44 -3.37 3.68; H9 1.04 -2.30 3.30; C10 1.77 1.06 1.22; O11 2.57 1.22 2.07; C12 -0.44 0.84 3.07; O13 -0.81 1.31 4.06; Rh(s) -0.49 -1.09 -1.09; Rh(s) 1.16 1.46 -0.64; Si(s) -1.19 1.11 -0.27; Si(s) -2.49 -2.24 -0.05; H(l) -2.92 0.21 1.89; H(l) -4.06 -4.47 2.32; H(l) 3.42 -0.80 2.26"}}, "notes": ["In RPBE the reactant lies above the free molecule at this structure, so barriers and rates from that state mean little there."], "run_times": ["a search for a fragment's layers with the learned potential PET-MAD (176 atoms): 6,219 s on 16 vCPUs (AMD EPYC).", "anneals by molecular dynamics, and relaxations with a learned potential, and not DFT (144 atoms): 70 s on one shared H100.", "relaxations with a learned potential, and not DFT (144 atoms): 1 s on one shared H100.", "rev-vdW-DF2 relaxation of a slab in our DFT code, 5 runs (144 atoms): 134 to 343 s each on 16 vCPUs (AMD EPYC, Intel Xeon).", "rev-vdW-DF2 single point on a slab in our DFT code, with a search for lower electronic states, 4 runs (144 to 157 atoms): 41 to 626 s each on 16 vCPUs (AMD EPYC, Intel Xeon).", "a search for a fragment's poses with the learned potential PET-MAD (109 atoms): 1,769 s on 16 vCPUs (AMD EPYC).", "a search for a step's saddles with the learned potential PET-MAD, 3 runs (109 to 157 atoms): 1,279 to 3,241 s each on 16 vCPUs (AMD EPYC, Intel Xeon).", "a search for a fragment's poses among spectators with the learned potential PET-MAD (157 atoms): 2,293 s on 16 vCPUs (Intel Xeon).", "rev-vdW-DF2 search for a saddle and its ends in our DFT code, with the learned potential PET-MAD choosing the steps, 3 runs (157 atoms): 1,714 to 5,903 s each on 16 vCPUs (Intel Xeon).", "r²SCAN+rVV10 single point on a slab in our DFT code, with a search for lower electronic states, 2 runs (144 to 157 atoms): 160 to 394 s each on 16 vCPUs (AMD EPYC, Intel Xeon).", "optB88-vdW single point on a slab in our DFT code, with a search for lower electronic states, 2 runs (144 to 157 atoms): 56 to 93 s each on 16 vCPUs (AMD EPYC, Intel Xeon).", "RPBE single point on a slab in our DFT code, with a search for lower electronic states, 2 runs (144 to 157 atoms): 32 to 103 s each on 16 vCPUs (AMD EPYC, Intel Xeon).", "rev-vdW-DF2 force constants of an adsorbate by finite differences in our DFT code, 3 runs (157 atoms): 860 to 1,476 s each on 16 vCPUs (Intel Xeon)."]}